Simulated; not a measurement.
{"formula": "Rb2Hg2CrBr4", "space_group": "I4/mmm", "property": "band gap", "method": {"name": "HSE06, without phonons or spin–orbit coupling, but for the values that name the coupling", "program": "dft", "known_error": "In our tests on 44 magnetic insulators of 3d metals, HSE06 missed the measured gap, mostly an edge of absorption, by 0.7 eV on average, and was usually too wide."}, "notes": ["Whether the gap is direct is judged in the zone of the magnetic cell, which is 4 times as large as the crystal's primitive cell and folds its bands.", "That is with the moments along c, and is only an estimate, since a magnet's band edges may be other states in the two methods.", "The remaining notes are on the crystal's structure and ground state.", "r²SCAN+rVV10 can choose the wrong magnetic order, or give one to a crystal that really has none."], "caution": "The crystal's structure or ground state is in some doubt; see the notes after the results.", "structure": {"cell": {"a": 7.948, "c": 8.81}, "sites": [["Rb", "4d", 0, 0.5, 0.25], ["Hg", "4e", 0, 0, 0.3253], ["Cr", "2a", 0, 0, 0], ["Br", "8h", 0.225, 0.225, 0]], "relaxed_in": "r²SCAN+rVV10", "starting_structure": "a calculated one from the Alexandria database"}, "values": {"band_gap_eV": 1.89, "gap_type": "indirect", "least_direct_gap_eV": 2.02, "band_gap_with_spin_orbit_eV": 1.87}, "ground_state": {"method": "r²SCAN+rVV10", "program": "dft", "energy_above_hull_meV_per_atom": 36, "band_gap_eV": 0.76, "band_gap_with_spin_orbit_eV": 0.74, "magnetic_order": "antiferromagnetic", "kind_of_order_is_decided_in_this_method": false}, "notes_on_the_results": {"notes": ["The gap with spin–orbit coupling is HSE06's, less the 0.02 eV that the coupling takes from the gap in r²SCAN+rVV10 on this structure.", "The remaining notes are on the crystal's structure and ground state.", "The magnetic order is undecided, since the states that were compared may fill their orbitals differently.", "In its magnetic order, a distortion shifts atoms by up to 0.05 Å, which is averaged out in the structure that is given."]}, "run_times": {"this_property": ["HSE06 single point with band energies (36 atoms, 9 k-points, bands at 3 k-points, spin-polarised): 3.5 min on 32 vCPUs (Intel Xeon)."]}}